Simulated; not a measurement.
{"property": "binding energies and charge levels of a defect pair", "host": "hexagonal La₂O₃", "formula": "La2O3", "space_group": "P-3m1", "defect": "Sr on a site of La next to Sr on a site of La", "symbol": "Sr_La–Sr_La", "method": "The defects' values and the gaps are calculated by DFT, and not measured. The main ones are the hybrid HSE06's, with PBE0's and r²SCAN's beside them where those were obtained. The program is the DFT code, a plane-wave PAW code, at 420 eV, with one mean-value k-point in each supercell. In every functional the cell is held at r²SCAN's lattice, and the host's sites and the distances between them are r²SCAN's. At each charge r²SCAN relaxed many starts in the small cell (sites, bonds made or broken, spins and random moves), and the best of those in the main cell. HSE06 then relaxed the best few at the charges that might be stable, with further starts where a carrier might settle on one atom. PBE0, whose gap is wider, relaxed HSE06's lowest states again. Charged cells have Kumagai and Oba's correction (Phys. Rev. B 89, 195205), by our own code, with the static permittivity. Band edges are the perfect crystal's in the same functional, a hybrid's from a coarse mesh plus r²SCAN's change to a fine one, and they aren't shifted to the measured gap. As a check of the size, r²SCAN's lowest structures were relaxed again in the large cell. There is no spin–orbit coupling, dispersion term or vibrational energy. Each run's spin is collinear and fixed. Open shells with no net spin were tried only on dangling bonds in a covalent crystal, or where some moments had turned over by themselves. Holes on separate anions were mostly tried only with parallel spins, so their net spin is undecided.", "known_error": "Against 60 measured levels of pairs, most of them in Si and none a deep one in an oxide, this method's HSE06 missed by 0.09 eV on average and by at most 0.42, so close levels or spins may be in the wrong order, and 14 of the 60 came out metastable or at or beyond a band's edge. Against 18 measured binding energies HSE06 missed by 0.21 eV on average and by at most 0.74, nearly always binding too strongly. Other functionals' values weren't checked against measurements. Levels in wide-gap oxides and nitrides are probably less sure, since they move with the share of exact exchange. The large cell moved about 95% of r²SCAN's levels and bindings by 0.09 eV or less, though it tends to move a layered host's further. Searching 61 defects again, with three times the random moves, found a lower state in HSE06 for 5 of them, by 0.2 to 0.5 eV, and at 7 of 183 stable charges.", "definitions": "The two parts are nearest neighbours of their kinds of site, and an interstitial lies beside its partner or on an atom beside it. A binding energy is the separate parts' energy less the pair's, so it's positive where they attract. At a fixed charge the parts share it in the cheapest way that their counted states allow, which may leave a hole (h⁺) or an electron (e⁻) to the crystal. At a given Fermi level each has its own stable charge, and electrons come and go at that level. A neutral defect is the lowest of its neutral state and its charged ones with their carriers given to the crystal, at the band's edge or self-trapped. Each charge has the lowest sites, shape and spin that were found for it, so a level may join states on unlike sites. Levels are thermodynamic. Stable charges, structures and unlabelled values are HSE06's. A level at or just beyond an edge is of a localised state, and may lie inside the real gap, above all where HSE06's is too narrow. Another functional's values are for the same charges, from its own valence band, and may lie outside its own gap. They're left out where no such state was obtained in it, or its lowest isn't counted. A state isn't counted if a carrier has over 30% of its weight spread on the far half of the atoms, so shallow, hydrogen-like levels are missing, and such a donor or acceptor shows as charged across the gap. Nor is one in which the host breaks down at an extreme charge, by joining its anions with more holes than the parts bring or by further atoms leaving their sites, though most that have a milder charge's shape do count, as do most pairs with v_O at +2. Such states weren't searched in full. A state's energy is its cell's less the perfect cell's, with its electrons exchanged at the valence band's top and no reservoir for its atoms. Its nearest atoms are in Å from its middle. An atom's moment is the spin in its share of the cell, which can be a neighbour's dangling bond's. A small v is a vacancy.", "notes_with_values_in_HSE06_unless_they_name_another_method": ["Some of these results are doubtful; see the notes after them."], "band_gap_eV": {"HSE06": 5.31, "PBE0": 6.05, "r2SCAN": 4.23}, "binding_energies": {"at_fixed_charge": [{"reaction": "Sr_La(0) + Sr_La(+1) → Sr_La–Sr_La(+1)", "doubt": "Undecided, since in HSE06 it would move by -1.1 eV with the rearranged states that aren't counted.", "binding_eV": {"HSE06": 1.51}}, {"reaction": "Sr_La(0) + Sr_La(0) → Sr_La–Sr_La(0)", "doubt": "Undecided, since in HSE06 it would move by -1.1 eV with the rearranged states that aren't counted.", "binding_eV": {"HSE06": 1.37, "PBE0": 1.37}}, {"reaction": "Sr_La(-1) + Sr_La(-1) → Sr_La–Sr_La(-2)", "binding_eV": {"HSE06": -0.09, "PBE0": -0.09, "r2SCAN": -0.1, "r2SCAN_in_the_large_cell": -0.1}}], "by_fermi_level_in_HSE06": [{"fermi_level": "the host's own trapped hole's", "reaction": "Sr_La(+1) + Sr_La(+1) + e⁻ → Sr_La–Sr_La(+1)", "doubt": "Undecided, since in HSE06 it would move by -2.6 eV with the rearranged states that aren't counted.", "binding_eV": {"HSE06": 1.38}}, {"fermi_level": "mid-gap", "reaction": "Sr_La(-1) + Sr_La(-1) → Sr_La–Sr_La(-2)", "binding_eV": {"HSE06": -0.09}}, {"fermi_level": "the conduction band's bottom", "reaction": "Sr_La(-1) + Sr_La(-1) → Sr_La–Sr_La(-2)", "binding_eV": {"HSE06": -0.09}}], "between_neutral_defects_in_HSE06": {"binding_eV": {"HSE06": 1.37}, "with_their_carriers_in_the_crystal": []}, "further_apart_in_r2SCAN": {"charge": -2, "about": "Some pairings beyond nearest neighbours, on the nearest pair's kinds of site, each relaxed once at its spin, with no search. A negative energy means that it's bound more strongly.", "pairings": [{"sites_apart_Å": 5.45, "energy_above_the_nearest_pair_eV": {"r2SCAN": 0.04}}, {"sites_apart_Å": 5.51, "energy_above_the_nearest_pair_eV": {"r2SCAN": -0.05}}, {"sites_apart_Å": 5.51, "energy_above_the_nearest_pair_eV": {"r2SCAN": -0.04}}]}}, "stable_charges_in_HSE06": [1, 0, -2], "charge_transition_levels": [{"transition": "(+1/0)", "above_valence_band_eV": {"HSE06": 0.54, "r2SCAN": -0.03}, "below_conduction_band_in_HSE06_eV": 4.76}, {"transition": "(0/-2)", "above_valence_band_eV": {"HSE06": 1.22, "PBE0": 1.6, "r2SCAN": 0.38, "r2SCAN_in_the_large_cell": 0.39}, "below_conduction_band_in_HSE06_eV": 4.08}], "levels_of_metastable_charges_between": [{"transition": "(0/-1)", "above_valence_band_eV": {"HSE06": 1.7, "r2SCAN": 0.66}, "below_conduction_band_in_HSE06_eV": 3.61}, {"transition": "(-1/-2)", "above_valence_band_eV": {"HSE06": 0.75, "r2SCAN": 0.11}, "below_conduction_band_in_HSE06_eV": 4.56}], "parts_alone": {"Sr_La": {"stable_charges_in_HSE06": [1, 0, -1], "charge_transition_levels": [{"transition": "(+1/0)", "above_valence_band_eV": {"HSE06": 0.41, "PBE0": 0.78}, "below_conduction_band_in_HSE06_eV": 4.9}, {"transition": "(0/-1)", "above_valence_band_eV": {"HSE06": 0.49, "PBE0": 0.87}, "below_conduction_band_in_HSE06_eV": 4.81}]}}, "states": [{"method": "HSE06", "charge": 1, "stable_for_fermi_levels_eV": [0.0, 0.54], "net_spin_μB": 1, "structure": "One O lies between the sites, with 1 O at 1.31 Å, 2 Sr at 2.46 Å and 1 La at 2.65 Å. One Sr lies 0.31 Å from a 7-fold site of La, with 7 O at 2.33 to 3.08 Å. One Sr lies 0.31 Å from a 7-fold site of La, with 7 O at 2.32 to 3.08 Å. A 4-fold site of O is empty, 2.13 Å from the O, 2.65 Å from the Sr and 2.64 Å from the Sr. Its largest moments, in μB, are 0.47 on O and 0.45 on O.", "energy_eV": {"HSE06": 5422.35}, "of_which_Kumagai_Oba_correction_eV": -0.033, "nearest_atoms": ["O 0.40 0.23 0.86", "Sr -0.93 2.09 -0.06", "Sr 1.34 -1.85 -0.06", "O 1.39 0.80 1.51", "O 1.18 -4.05 -0.78", "O -2.92 3.05 -0.77", "O 1.22 2.96 -0.73", "O 3.17 -0.42 -0.72", "O -0.85 1.68 -2.48", "O 1.03 -1.57 -2.49", "La -2.90 -1.67 0.02", "O -0.79 4.18 1.46", "O 3.22 -2.80 1.46", "O -2.60 -1.50 -2.35", "La -0.95 -0.57 2.99", "La -0.81 -0.45 -3.45", "O -0.96 -2.64 1.35", "O -2.78 0.50 1.36", "O -0.77 1.76 3.50", "O 1.16 -1.56 3.51", "La 3.21 1.86 -0.18", "La -2.76 2.96 2.93", "La 1.22 -3.89 2.94", "La 1.15 3.07 2.99", "La 3.23 -0.53 3.00", "La -2.81 5.27 -0.12"]}, {"method": "HSE06", "charge": 0, "stable_for_fermi_levels_eV": [0.54, 1.22], "net_spin_μB": 0, "structure": "One O lies between the sites, with 1 O at 1.46 Å, 1 Sr at 2.38 Å and 2 La at 2.39 to 2.49 Å. One Sr lies 0.30 Å from a 7-fold site of La, with 7 O at 2.36 to 3.06 Å. One Sr lies on a 7-fold site of La, with 6 O at 2.41 to 2.80 Å. A 4-fold site of O is empty, 1.92 Å from the O, 2.65 Å from the Sr and 2.50 Å from the Sr.", "energy_eV": {"HSE06": 5422.894}, "of_which_Kumagai_Oba_correction_eV": 0, "nearest_atoms": ["O -1.28 0.11 0.78", "Sr -0.20 2.06 -0.06", "Sr 1.77 -1.67 0.03", "O -2.42 0.65 1.51", "O 1.81 3.03 -0.79", "La -2.44 -1.82 -0.02", "O 3.72 -0.49 -0.76", "O 1.70 -3.95 -0.75", "O -2.33 2.97 -0.75", "O 1.51 -1.53 -2.44", "La -0.25 -0.53 2.95", "O -0.26 1.68 -2.51", "O -0.30 4.17 1.44", "O 3.73 -2.83 1.44", "O -2.12 -1.59 -2.39", "La -0.29 -0.47 -3.44", "O 1.84 0.70 1.48", "O -0.40 -2.82 1.36", "O -0.30 1.77 3.54", "O -4.26 -0.51 -0.75", "O -2.27 -1.64 3.58", "La -4.25 1.79 -0.15", "O 1.69 -1.66 3.57", "La 1.70 2.89 2.92", "La 3.65 -0.47 2.93", "La 1.73 -3.94 2.94"], "next_state_found": {"method": "HSE06", "higher_by_eV": {"HSE06": 0.03}, "net_spin_μB": 0, "structure": "One O lies between the sites, with 1 O at 1.45 Å, 1 Sr at 2.39 Å and 2 La at 2.39 to 2.49 Å. One Sr lies on a 7-fold site of La, with 7 O at 2.36 to 3.08 Å. One Sr lies on a 7-fold site of La, with 6 O at 2.43 to 2.72 Å. A 4-fold site of O is empty, 1.95 Å from the O, 2.64 Å from the Sr and 2.69 Å from the Sr."}}, {"method": "HSE06", "charge": -1, "stable_for_fermi_levels_eV": null, "net_spin_μB": 1, "structure": "One O lies between the sites, with 3 La at 2.34 to 2.55 Å, 3 O at 2.34 to 2.98 Å and 1 Sr at 2.59 Å. One Sr lies on a 7-fold site of La, with 7 O at 2.43 to 2.94 Å. One Sr lies on a 7-fold site of La, with 6 O at 2.40 to 2.73 Å. A 4-fold site of O is empty, 1.11 Å from the O, 2.38 Å from the Sr and 2.66 Å from the Sr. Its largest moments, in μB, are 0.62 on O and 0.36 on O.", "energy_eV": {"HSE06": 5424.593}, "of_which_Kumagai_Oba_correction_eV": 0.167}, {"method": "HSE06", "charge": -2, "stable_for_fermi_levels_eV": [1.22, 5.31], "net_spin_μB": 0, "structure": "One Sr lies on a 7-fold site of La, with 7 O at 2.43 to 2.90 Å. One Sr lies on a 7-fold site of La, with 7 O at 2.43 to 2.90 Å. Those two atoms are 3.78 Å apart.", "energy_eV": {"HSE06": 5425.343}, "of_which_Kumagai_Oba_correction_eV": 0.468, "nearest_atoms": ["Sr -0.99 -0.58 -1.50", "Sr 0.99 0.58 1.50", "O 1.04 0.59 -2.15", "O -1.04 -0.59 2.15", "O 3.01 -0.59 2.19", "O -1.00 -2.91 -2.20", "O 1.00 2.92 2.20", "O -3.02 0.59 -2.19", "O -0.99 -0.57 -4.07", "O 0.98 0.57 4.07", "O 3.06 1.77 -0.03", "O -3.06 -1.77 0.03", "O 1.08 -1.90 0.00", "O -1.09 1.90 0.00", "La -0.97 -2.83 1.51", "La 0.97 2.83 -1.51", "La 2.94 -0.58 -1.51", "La -2.95 0.59 1.51"], "next_state_found": {"method": "HSE06", "higher_by_eV": {"HSE06": 0.03}, "net_spin_μB": 0, "structure": "One Sr lies on a 7-fold site of La, with 7 O at 2.41 to 2.88 Å. One Sr lies on a 7-fold site of La, with 7 O at 2.41 to 2.87 Å. Those two atoms are 3.93 Å apart."}}], "search": {"charges_tried": [-6, -5, -4, -3, -2, -1, 0, 1], "r2SCAN_relaxations_in_the_small_cell": 374, "r2SCAN_relaxations_in_the_main_cell": 29, "HSE06_relaxations": 26}, "host_crystal": {"lattice": "relaxed in r²SCAN", "primitive_cell_Å": ["3.9357 0.0000 0.0000", "-1.9679 3.4085 0.0000", "0.0000 0.0000 6.1240"], "atoms_Å": ["La 0.0000 2.2723 1.5072", "La 1.9679 1.1362 4.6168", "O 0.0000 0.0000 0.0000", "O 0.0000 2.2723 3.9570", "O 1.9679 1.1362 2.1670"], "static_permittivity_in_r2SCAN_xx_yy_zz": [25.8, 25.8, 26.6], "supercells": {"small": {"atoms": 70, "nearest_image_Å": 10.4}, "main": {"atoms": 120, "nearest_image_Å": 13.6, "matrix": [[2, 4, 0], [2, -2, 0], [-1, -2, -2]], "k_point": [0.397, -0.188, -0.208]}, "large": {"atoms": 240, "nearest_image_Å": 17}}}, "notes_on_the_results": {"notes_with_values_in_HSE06_unless_they_name_another_method": ["Sr_La–Sr_La(+1) has more of the host's atoms off their sites than at -2, so its further carriers may be held by the rearranged host as much as by the defect.", "Sr_La–Sr_La(+1) wasn't searched in full, and its shape wasn't carried to further charges.", "Sr_La–Sr_La(0) has more of the host's atoms off their sites than at -2, so its further carriers may be held by the rearranged host as much as by the defect.", "As the cell gives it, Sr_La–Sr_La would also take the charge -3 within 0.5 eV of the conduction band. That isn't counted, as those electrons may be the host's own, and so may those of any level as near to that band.", "As the cell gives it, Sr_La would also take the charge -2 within 0.5 eV of the conduction band. That isn't counted, as those electrons may be the host's own, and so may those of any level as near to that band.", "Sr_La(-4) has a state in which atoms of the host have left their sites to take the further electrons, which isn't counted. It would lie under the more positive charges for a Fermi level above 5.25 eV.", "Sr_La(+1) has a state in which atoms of the host have joined or left their sites to take the further holes, which isn't counted. It would lie under the less positive charges for a Fermi level below 1.02 eV. The state that is given lies 1.15 eV above it.", "Sr_La(+2) has a state in which atoms of the host have joined or left their sites to take the further holes, which isn't counted. It would lie under the less positive charges for a Fermi level below 0.83 eV.", "In HSE06 the host traps a hole by itself, 0.28 eV from the band's edge, so a further one that a defect holds no more than 0.05 eV deeper isn't counted."]}, "run_times": ["search of many r²SCAN relaxations, four at a time, in the small cell, 9 runs (70 atoms): 803 to 2,587 s each on 16 vCPUs (AMD EPYC, Intel Xeon).", "r²SCAN relaxation, in the main cell, 33 runs: 55 to 495 s each on 8 vCPUs (AMD EPYC, Intel Xeon).", "HSE06 band edges, in the primitive cell (5 atoms): 10 s on 32 vCPUs (AMD EPYC).", "r²SCAN band edges, in the primitive cell, 2 runs (5 atoms): 4 to 11 s each on 32 vCPUs (AMD EPYC).", "HSE06 relaxation, in the main cell, 27 runs: 6 to 41 s each on one H100.", "r²SCAN relaxation, in the large cell, 5 runs: 5 to 12 s each on one H100.", "PBE0 relaxation, in the main cell, 5 runs: 5 to 8 s each on one H100.", "PBE0 band edges, in the primitive cell (5 atoms): 8 s on 32 vCPUs (AMD EPYC)."]}